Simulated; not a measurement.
{"formula": "CuMg14ZnO16", "space_group": "P4/mmm", "property": "effective masses", "method": {"name": "r²SCAN without spin–orbit coupling or phonons, as the bare bands' conductivity masses, averaged over each edge's carriers at 300 K", "program": "The DFT code and BoltzTraP2 26.3.1"}, "notes": ["A carrier's mass is the harmonic mean over directions.", "The distance to the next band is the least at one k-point, among the states within 0.1 eV of the edge.", "The masses are averaged over magnetic domains.", "The moments are held in their order, which a real crystal may have lost at 300 K. Another order, even of nearly the same energy, can halve or double a heavy mass.", "The calculated cell is nearly 32 copies of a smaller one. That folds the bands, so the next band can be the same one, brought from another wavevector.", "The remaining notes are on the crystal's structure and ground state.", "r²SCAN can choose the wrong magnetic order, or give one to a crystal that really has none."], "caution": "Some of these results are doubtful; see the notes after them.", "values": {"electron_mass_mₑ": 4.1, "electron_masses_by_direction_mₑ": {"in the ab plane": 35, "along c": 1.5}, "electron_density_of_states_mass_mₑ": 5.0, "effective_density_of_conduction_states_at_300_K_per_cm3": 2.8e+20, "distance_to_the_next_conduction_band_of_its_spin_eV": 3.18, "hole_mass_mₑ": 5.6, "hole_masses_by_direction_mₑ": {"in the ab plane": 33, "along c": 2.1}, "hole_density_of_states_mass_mₑ": 6.1, "effective_density_of_valence_states_at_300_K_per_cm3": 3.8e+20, "distance_to_the_next_valence_band_of_its_spin_eV": 0.62}, "structure": {"cell": {"a": 8.431, "c": 4.202}, "sites": [["Cu", "1a", 0, 0, 0], ["Mg", "2f", 0, 0.5, 0], ["Mg", "4j", 0.2495, 0.2495, 0], ["Mg", "4m", 0.2495, 0, 0.5], ["Mg", "4o", 0.2498, 0.5, 0.5], ["Zn", "1c", 0.5, 0.5, 0], ["O", "1b", 0, 0, 0.5], ["O", "1d", 0.5, 0.5, 0.5], ["O", "2e", 0, 0.5, 0.5], ["O", "4k", 0.2498, 0.2498, 0.5], ["O", "4l", 0.2523, 0, 0], ["O", "4n", 0.2469, 0.5, 0]], "relaxed_in": "r²SCAN", "starting_structure": "a calculated one from the Alexandria database"}, "ground_state": {"method": "r²SCAN", "program": "dft", "energy_above_hull_meV_per_atom": 22, "magnetic_order": "antiferromagnetic"}, "notes_on_the_results": {"notes": ["The gap of these bands, 0.54 eV, is well under HSE06's, 3.06, but HSE06 can overstate the gaps of such compounds, so either may be the nearer.", "The remaining notes are on the crystal's structure and ground state.", "A distortion to a lower symmetry strains the crystal by up to 0.9% and shifts atoms by up to 0.07 Å, which is averaged out in the structure that is given.", "Without a U, the gap in r²SCAN of a compound with moments on an open d shell can be several times too narrow."], "on_the_method": {"known_error": "We have no test on magnets or on bands as narrow as its electrons' and holes', whose masses depend strongly on the functional, and whose real carriers often hop as small polarons."}}, "run_times": {"this_property": ["r²SCAN single point with band energies, 7 runs (64 atoms, 96 k-points, spin-polarised): from 69 s (bands at 26 k-points) to 3.9 min (bands at 160 k-points) on 16 vCPUs (AMD EPYC), summing to 21 min.", "BoltzTraP2, band interpolation and Boltzmann transport (64 atoms, 4 bands, 335 irreducible k-points): 2 s on 4 vCPUs (AMD EPYC).", "Together these used 5.5 vCPU-hours."]}}